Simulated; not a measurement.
{"formula": "Sr2Pd2Sb3", "space_group": "Cmcm", "property": "orbital make-up of the electronic states", "method": {"name": "r²SCAN+rVV10, with Löwdin's projections of the states", "program": "our DFT code", "known_error": "In our tests on 61 crystals, our DFT code and VASP agreed within 0.05 eV on a centre and 1 point on a share nine times in ten, but another choice of orbitals often changes a share by 10 to 60% of itself, and typically moves a centre by 0.1 eV, or by 0.3 for an early metal's d and 0.7 for a metal's p."}, "notes": ["Our DFT code projects the states on free atoms' orbitals, made orthogonal by Löwdin's method, and our own script averages over energy, so counts and shares are approximate.", "A shell's centre is the mean energy of the middle 80% of its filled states, over all its element's atoms, and its marks are the means around their 10% and 90% points. Its count includes its share of the bonds, so a formally empty shell has one too.", "Energies are from the Fermi level, and states are counted down to −12 eV, or −17 for Sb 5s and Sb 5p. A shell may have gaps between its marks, so its centre is a mean and needn't be a level. Weight in a distant band can pull a mark far out, and the centre too.", "Densities of states are of both spins, and are converged to about 5%, except beside narrow peaks and in dips. Those at the Fermi level are averaged over about 0.1 eV, so beside a steep edge they take in its tail.", "The rest of the states lies in shells that aren't named, such as most elements' outer s, or in no orbital, as between the atoms. Most metals' empty p shells aren't projected on, so their neighbours' counts and shares take in part of that weight.", "The empty d shell of Sr is projected on for the shares, and not for the counts.", "The d shell of Sr is wide enough to take in part of the neighbours' states, so its weight at the Fermi level can be too high.", "These states are calculated without spin–orbit coupling, which would split Sb 5p."], "structure": {"cell": {"a": 4.754, "b": 20.698, "c": 7.269}, "sites": [["Sr", "4c", 0, 0.0436, 0.25], ["Sr", "4c", 0, 0.8393, 0.25], ["Pd", "8f", 0, 0.2969, 0.5519], ["Sb", "4c", 0, 0.2204, 0.25], ["Sb", "8f", 0, 0.4242, 0.0461]], "relaxed_in": "r²SCAN+rVV10", "starting_structure": "a calculated one from the Alexandria database"}, "values": {"filled_shells": {"Pd 4d": {"electrons_per_atom": 9.4, "centre_eV": -2.98, "lower_mark_eV": -4.5, "upper_mark_eV": -1.5}, "Sb 5s": {"electrons_per_atom": 1.7, "centre_eV": -9.55, "lower_mark_eV": -10.8, "upper_mark_eV": -4.8}, "Sb 5p": {"electrons_per_atom": 3.9, "centre_eV": -2.89, "lower_mark_eV": -5.0, "upper_mark_eV": -0.7}}, "states_at_the_fermi_level_per_eV_per_atom": 0.31, "mean_states_per_eV_per_atom_in_ranges_from_the_fermi_level": {"−1.5 to 0 eV": 0.54, "−0.3 to 0 eV": 0.4, "0 to 0.3 eV": 0.29, "0 to 1.5 eV": 0.41}, "shares_at_the_fermi_level_percent": {"Sb 5p": 45, "Sr 4d": 23, "Pd 4d": 21, "Sb 5s": 4, "the rest": 7}, "states_at_the_fermi_level_per_eV_per_atom_of_its_element": {"Sr 4d": 0.24, "Pd 4d": 0.23, "Sb 5s": 0.027, "Sb 5p": 0.33}}, "ground_state": {"method": "r²SCAN+rVV10", "program": "our DFT code", "energy_above_hull_meV_per_atom": 73, "magnetic_order": "none"}, "notes_on_the_results": {"notes": ["Within 1.5 eV of the Fermi level the density of states, per eV and atom and averaged over about 0.1 eV, is highest (0.87) at −0.95 eV. Within 1.5 eV of the Fermi level it is lowest (0.25) at the upper end of that range."]}, "run_times": {"this_property": ["Our DFT code, r²SCAN+rVV10 single point with density of states, 2 runs (14 atoms, 320 k-points, 1,764-point k-mesh for the density of states): 2.0 to 2.2 min each on 16 vCPUs (Intel Xeon).", "Of these, the runs added for the analysis of the shells (methods run: r²SCAN+rVV10) used 36 vCPU-minutes.", "Of these, the runs added for the analysis of the Fermi level (methods run: r²SCAN+rVV10) used 32 vCPU-minutes.", "A calculation may also rest on runs that weren't added for it."]}}